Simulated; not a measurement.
{"formula": "Ca5Ag2Ga", "space_group": "I4/mcm", "property": "relaxed structure and formation energy", "method": {"name": "r²SCAN", "program": "dft", "known_error": "On alloys and other crystals with few anions or none in our tests, it missed measured formation enthalpies by 0.05 eV per atom and volumes by 1.5% on average. Its competing phases and elements may have used any of our builds. Put on one zero, their energies agreed within 0.13 meV per atom in nine of ten, but about one magnetic run in fifty ended in another state."}, "notes": ["A learned potential took the relaxation's first steps, and DFT finished it. No distortion of lower symmetry was looked for, except any that an order of spins or orbitals brings, so the crystal may be unstable against one.", "The hull is built from a list of measured and predicted phases of these elements, in the same method. Most of those were relaxed by a learned potential and then loosely by DFT, which in a few left the potential's cell as it was.", "In our tests the cohesive energies of 22 transition metals missed by 0.4 eV per atom on average, and a compound carries its elements' errors in proportion.", "The states at the Fermi level are averaged over about 0.1 eV.", "A label such as Ca1 counts that element's sites, in the structure's order.", "The formation energy is relative to fcc Ca, fcc Ag and α-Ga.", "Our list of phases has no other structure of this formula, so none was compared."], "structure": {"cell": {"a": 7.949, "c": 14.802}, "sites": [["Ca", "4c", 0, 0, 0], ["Ca", "16l", 0.1723, 0.6723, 0.1466], ["Ag", "8h", 0.377, 0.877, 0], ["Ga", "4a", 0, 0, 0.25]], "relaxed_in": "r²SCAN", "before_relaxation": {"source": "a calculated one from the Alexandria database", "space_group": "I4/mcm", "cell": {"a": 7.991, "c": 14.803}, "sites": [["Ca", "4c", 0, 0, 0], ["Ca", "16l", 0.1704, 0.6704, 0.1472], ["Ag", "8h", 0.3747, 0.8747, 0], ["Ga", "4a", 0, 0, 0.25]]}}, "values": {"formation_energy_eV_per_atom": -0.32, "energy_above_hull_meV_per_atom": 0, "cohesive_energy_eV_per_atom": 2.69, "band_gap_eV": 0.0, "states_at_fermi_level_per_eV_per_atom": 0.61, "unenhanced_sommerfeld_coefficient_mJ_per_K2_per_mol_of_atoms": 1.45, "density_g_per_cm3": 3.45, "volume_Å3_per_atom": 29.23, "magnetic_order": "none", "dimensions_of_bonding": 3, "is_polar": false, "nearest_neighbours_Å": {"Ag–Ag": 2.76, "Ca–Ag": 3.15, "Ca–Ga": 3.32}, "neighbours": {"Ca1": "4 Ag at 3.15 Å, 8 Ca at 3.66 Å and 2 Ga at 3.70 Å", "Ca2": "3 Ag (1 at 3.16 and 2 at 3.22 Å), 2 Ga at 3.32 Å and 10 Ca at 3.52 to 4.16 Å", "Ag": "1 Ag at 2.76 Å and 8 Ca (2 at 3.15, 2 at 3.16 and 4 at 3.22 Å)", "Ga": "10 Ca (8 at 3.32 and 2 at 3.70 Å)"}, "lowest_mixture_of_other_formulas": [{"formula": "Ca28Ga11", "space_group": "Imm2", "share_of_atoms": 0.443, "formation_energy_eV_per_atom": -0.362, "structure_is_from": "the Materials Project"}, {"formula": "CaAg", "space_group": "Cmcm", "share_of_atoms": 0.33, "formation_energy_eV_per_atom": -0.306, "structure_is_from": "the Materials Project"}, {"formula": "Ca5Ag3", "space_group": "I4/mcm", "share_of_atoms": 0.227, "formation_energy_eV_per_atom": -0.257, "structure_is_from": "the Materials Project"}], "energy_above_that_mixture_meV_per_atom": 0}, "notes_on_the_results": {"notes": ["The relaxed crystal is itself among the listed phases, one from Alexandria.", "No lower state came from starting with parallel or opposed spins."]}, "run_times": {"relaxation_and_ground_state": ["The learned potential PET-MAD, first guess at the structure, which DFT may not use (16 atoms): 14 s on 4 vCPUs (AMD EPYC).", "r²SCAN single point, 7 runs (16 atoms): from 14 s (75 k-points, light settings) to 35 s (75 k-points, spin-polarised, light settings) on 4 vCPUs (AMD EPYC), summing to 3.1 min.", "r²SCAN single point, 4 runs (spin-polarised, light settings): from 18 s to 50 s (both of those: 16 atoms, 75 k-points) on 16 vCPUs (AMD EPYC), summing to 2.5 min.", "r²SCAN relaxation (16 atoms, 5×5×5 k-mesh, 5 steps): 18 s on 16 vCPUs (AMD EPYC).", "r²SCAN single point with band energies (16 atoms, 5×5×5 k-mesh, bands at 61 k-points): 17 s on 16 vCPUs (AMD EPYC).", "Together these used 62 vCPU-minutes."]}}